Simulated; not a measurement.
{"formula": "C13H23N3O3", "space_group": "P1", "property": "orbital make-up of the electronic states", "method": {"name": "r²SCAN+rVV10, with Löwdin's projections of the states", "program": "our DFT code", "known_error": "In our tests on 61 crystals, our DFT code and VASP agreed within 0.05 eV on a centre and 1 point on a share nine times in ten, but another choice of orbitals often changes a share by 10 to 60% of itself, and typically moves a centre by 0.1 eV, or by 0.3 for an early metal's d and 0.7 for a metal's p."}, "notes": ["Our DFT code projects the states on free atoms' orbitals, made orthogonal by Löwdin's method, and our own script averages over energy, so counts and shares are approximate.", "A shell's centre is the mean energy of the middle 80% of its filled states, over all its element's atoms, and its marks are the means around their 10% and 90% points. Its count includes its share of the bonds, so a formally empty shell has one too.", "What a shell has below the lowest energy that is counted, as in the 2s bands of N, O and F, is left out, so its count can be short.", "Energies are from the valence-band top, and states are counted down to −12 eV. A shell may have gaps between its marks, so its centre is a mean and needn't be a level. Weight in a distant band can pull a mark far out, and the centre too.", "The shares of the highest filled and the lowest empty state are means over any states that are degenerate with them. Those within 0.3 eV can differ, since a flatter band nearby can outweigh that state.", "The rest of the states lies in shells that aren't named, such as most elements' outer s, or in no orbital, as between the atoms.", "The remaining notes are on the crystal's structure and ground state.", "In a crystal of molecules, the gap in r²SCAN+rVV10 was typically 35 to 45% narrower than by G₀W₀ in our tests."], "structure": {"cell": {"a": 5.677, "b": 7.832, "c": 9.093, "alpha": 115.34, "beta": 98.61, "gamma": 101.73}, "sites": [["C", "1a", 0, 0, 0], ["C", "1a", -0.0052, 0.877, 0.8143], ["C", "1a", 0.0041, 0.5841, 0.5739], ["C", "1a", 0.0489, 0.5724, 0.8385], ["C", "1a", 0.0238, 0.381, 0.5478], ["C", "1a", 0.1586, 0.4216, 0.7233], ["C", "1a", 0.2683, 0.0694, 0.1102], ["C", "1a", 0.417, 0.7599, 0.3295], ["C", "1a", 0.457, 0.0722, 0.5704], ["C", "1a", 0.5303, 0.5959, 0.2416], ["C", "1a", 0.7536, 0.5659, 0.4714], ["C", "1a", 0.8179, 0.8841, 0.0576], ["C", "1a", 0.9204, 0.1815, 0.0166], ["H", "1a", 0.0427, 0.2708, 0.9775], ["H", "1a", 0.1588, 0.6603, 0.5442], ["H", "1a", 0.1645, 0.6602, 0.968], ["H", "1a", 0.1276, 0.2887, 0.7386], ["H", "1a", 0.1247, 0.3228, 0.4541], ["H", "1a", 0.2819, 0.1756, 0.2398], ["H", "1a", 0.3279, 0.9479, 0.1148], ["H", "1a", 0.2822, 0.0125, 0.5921], ["H", "1a", 0.3989, 0.1427, 0.0631], ["H", "1a", 0.359, 0.4869, 0.7474], ["H", "1a", 0.4239, 0.1576, 0.5051], ["H", "1a", 0.3867, 0.4581, 0.2033], ["H", "1a", 0.5943, 0.1704, 0.6914], ["H", "1a", 0.5615, 0.5994, 0.1271], ["H", "1a", 0.6326, 0.8171, -0.032], ["H", "1a", 0.7208, 0.9107, 0.5332], ["H", "1a", 0.7305, 0.137, 0.9387], ["H", "1a", 0.8002, 0.9861, 0.1802], ["H", "1a", 0.8827, 0.7702, 0.0735], ["H", "1a", 0.9253, 0.2732, 0.1481], ["H", "1a", 0.8647, 0.4982, 0.8411], ["H", "1a", 0.8366, 0.278, 0.5064], ["H", "1a", 0.9252, 0.6594, 0.3228], ["O", "1a", 0.201, 0.7439, 0.2621], ["O", "1a", 0.5584, 0.5147, 0.5054], ["O", "1a", 0.9703, 0.9482, 0.7163], ["N", "1a", 0.0222, 0.6944, 0.7552], ["N", "1a", 0.5568, 0.9152, 0.4744], ["N", "1a", 0.759, 0.6042, 0.3407]], "relaxed_in": "r²SCAN+rVV10", "starting_structure": "a measured one from the Crystallography Open Database"}, "values": {"filled_shells": {"C 2p": {"electrons_per_atom": 2.8, "centre_eV": -4.68, "lower_mark_eV": -8.4, "upper_mark_eV": -2.3}, "H 1s": {"electrons_per_atom": 0.7, "centre_eV": -4.97, "lower_mark_eV": -9.9, "upper_mark_eV": -2.3}, "O 2p": {"electrons_per_atom": 4.7, "centre_eV": -2.64, "lower_mark_eV": -6.3, "upper_mark_eV": -0.2}, "N 2p": {"electrons_per_atom": 3.6, "centre_eV": -4.84, "lower_mark_eV": -9.5, "upper_mark_eV": -0.3}}, "shares_within_0.3_eV_of_the_valence_band_top_percent": {"O 2p": 49, "N 2p": 30, "C 2p": 12, "H 1s": 6, "the rest": 4}, "shares_within_0.3_eV_of_the_conduction_band_bottom_percent": {"C 2p": 51, "O 2p": 18, "N 2p": 12, "H 1s": 8, "the rest": 11}, "shares_of_the_highest_filled_state_percent": {"O 2p": 44, "N 2p": 33, "C 2p": 12, "H 1s": 7, "the rest": 3}, "shares_of_the_lowest_empty_state_percent": {"C 2p": 48, "O 2p": 17, "H 1s": 11, "N 2p": 10, "the rest": 13}}, "ground_state": {"method": "r²SCAN+rVV10", "program": "our DFT code", "energy_above_hull_meV_per_atom": 111, "magnetic_order": "none"}, "notes_on_the_results": {"notes": ["The remaining notes are on the crystal's structure and ground state.", "Its volume ends 8% smaller than in the measured structure from which it began. The calculation leaves out thermal and zero-point expansion."]}, "run_times": {"this_property": ["Our DFT code, r²SCAN+rVV10 single point with density of states (42 atoms, 80 k-points, 616-point k-mesh for the density of states): 2.0 min on 16 vCPUs (AMD EPYC)."]}}